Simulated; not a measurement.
{"formula": "Ba6Bi2SbN", "space_group": "P2_1/c", "property": "refractive index and optical absorption", "method": {"name": "r²SCAN+rVV10 by independent particles, moved to HSE06's gap, without excitons, local fields, phonons or spin–orbit coupling", "program": "dft", "known_error": "In our tests on 54 crystals with direct gaps over 1.2 eV, it missed the refractive index measured below the gap by 3% on average, while Abbe numbers were about a quarter too high, and absorption near the edge was often only half the measured."}, "notes": ["If p, d or f levels of Bi and Sb form a band edge, spin–orbit coupling mixes them, which can shrink the spread between polarisations.", "The remaining notes are on the crystal's structure and ground state.", "Without spin–orbit coupling, a narrow gap in r²SCAN+rVV10 of a compound of Sb, Te, Hg or Tl can be too wide as well as too narrow."], "caution": "Some of these results are doubtful; see the notes after them.", "values": {"refractive_index_at_long_wavelengths": 3.02, "electronic_permittivity": 9.12, "refractive_index_at_589_nm": 3.73, "refractive_index_at_589_nm_by_polarisation": {"at 20° from c": 3.53, "along b": 3.89, "at 55° from a": 3.77}, "birefringence_at_long_wavelengths": 0.112, "birefringence_at_589_nm": 0.36, "abbe_number": null, "onset_of_direct_absorption_at_1_per_μm_eV": 1.23, "onset_above_band_gap_eV": 0.24, "onset_of_direct_absorption_at_10_per_μm_eV": 1.77, "direct_absorption_at_589_nm_per_μm": 24, "efficiency_of_an_ideal_solar_cell_0.5_μm_thick_by_direct_absorption_percent": 25.0}, "structure": {"cell": {"a": 8.05, "b": 8.669, "c": 14.184, "beta": 124.24}, "sites": [["Ba", "4e", 0.1735, 0.0397, 0.275], ["Ba", "4e", 0.2651, 0.6713, 0.0498], ["Ba", "4e", 0.3906, 0.2153, 0.0563], ["Bi", "4e", 0.2744, 0.0718, 0.7501], ["Sb", "2a", 0, 0, 0], ["N", "2d", 0.5, 0, 0.5]], "relaxed_in": "r²SCAN+rVV10", "starting_structure": "a calculated one from the Alexandria database"}, "ground_state": {"method": "r²SCAN+rVV10", "program": "dft", "energy_above_hull_meV_per_atom": 126, "magnetic_order": "none"}, "notes_on_the_results": {"notes": ["Every transition is moved up by 0.22 eV, which makes the least direct gap 1.06 eV, as in HSE06. The band gap in HSE06 is 0.99 eV, and without phonons nothing is absorbed between the two.", "The transition across r²SCAN+rVV10's least direct gap, at Γ, is allowed: its Kane energy 2|p|²/m is 1.20 eV, as a mean over polarisations. That is summed over the 3 transitions within about 0.03 eV of the lowest.", "Some polarisation reaches 1 per μm at 1.13 eV, and at 1.46 eV all of them do, a spread of 0.32 eV. The first polarisation lies at 45° from a and the last at 4° from c, 75° apart.", "Up to 8 eV, the mean ε₂, smoothed by 0.1 eV, has a peak of 12 at 2.5 eV.", "Light of 589 nm lies above the direct gap, so the index there is the real part of a complex one, which we haven't tested and which can change fast with the wavelength. The mean index doesn't rise from 656 nm to 486, where it is 3.90 and 3.45, so it has no Abbe number.", "Sunlight (AM1.5G) offers 48.8 mA/cm² above the band gap of 0.99 eV, of which a film 500 nm thick on a mirror, with no reflection at its front, absorbs 39.1 by direct transitions. With only the radiative loss of a perfect absorber with that gap, a film's efficiency would be 25.0%.", "Spin–orbit coupling, which is left out, narrows the least direct gap by 0.19 eV, and may move the onsets by as much.", "The onsets share the error of HSE06's gap. In our tests on 27 semiconductors to which it gave under 1 eV, HSE06 missed the measured gap by 0.2 eV on average."]}, "run_times": {"this_property": ["HSE06 single point with band energies (20 atoms, 12 k-points, bands at 8 k-points): 34 s on 32 vCPUs (Intel Xeon).", "r²SCAN+rVV10 single point with independent-particle optics (20 atoms, 48 k-points, 24-point k-mesh for the optics, 306 bands, k·p interpolation between the k-points): 73 s on 16 vCPUs (AMD EPYC).", "r²SCAN+rVV10 single point with independent-particle optics (20 atoms, 48 k-points, 1 k-point for the optics, 96 empty bands): 45 s on 16 vCPUs (AMD EPYC).", "Together these used 50 vCPU-minutes."]}}